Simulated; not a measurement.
{"formula": "K2CeS3", "space_group": "C2/m", "property": "electric field gradients and quadrupole couplings", "method": {"name": "r²SCAN+rVV10", "program": "dft", "known_error": "In our tests on 74 crystals, 83 quadrupole couplings of various elements lay typically 10% from the measured ones, and within 25% four times in five, though small ones can be far off."}, "notes": ["The gradients are for atoms at rest. Vzz is the tensor's principal value of largest size. A coupling is the size of eQVzz/h, for the isotope's tabulated quadrupole moment Q (Stone, IAEA, INDC(NDS)-0833, 2021). A site's number counts its element's sites in the structure's order.", "Spin–orbit coupling is left out, which can move the gradients at and beside Ce. In our tests it moved some heavy elements' by next to nothing, and Bi's in Bi₂Se₃ by over half.", "The remaining notes are on the crystal's structure and ground state.", "r²SCAN leaves the 4f electron of trivalent Ce at the Fermi level, which can make an insulator a metal. A partly filled 4f shell has several states in r²SCAN, and a calculation can end in one that is up to 0.1 eV per atom above the lowest.", "The gap in r²SCAN+rVV10 is typically 20 to 30% too narrow, by our tests."], "caution": "The crystal's structure or ground state is in some doubt; see the notes after the results.", "values": {"sites": {"K1": {"Vzz_1e21_V_per_m2": -2.87, "asymmetry": 0.31, "Vzz_axis": "at 14° to its shortest bond (to S)", "isotope": "39K", "quadrupole_coupling_size_MHz": 4.19, "highest_NQR_line_MHz": 2.13}, "K2": {"Vzz_1e21_V_per_m2": 1.74, "asymmetry": 0.12, "Vzz_axis": "at 63° to its shortest bond (to S)", "isotope": "39K", "quadrupole_coupling_size_MHz": 2.54, "highest_NQR_line_MHz": 1.27}, "K3": {"Vzz_1e21_V_per_m2": -1.95, "asymmetry": 0.45, "Vzz_axis": "at 41° to its shortest bond (to S)", "isotope": "39K", "quadrupole_coupling_size_MHz": 2.84, "highest_NQR_line_MHz": 1.47}, "Ce": {"Vzz_1e21_V_per_m2": 3.07, "asymmetry": 0.27}, "S1": {"Vzz_1e21_V_per_m2": -1.21, "asymmetry": 0.09, "isotope": "33S", "quadrupole_coupling_size_MHz": 2.04, "highest_NQR_line_MHz": 1.02}, "S2": {"Vzz_1e21_V_per_m2": -1.03, "asymmetry": 0.25, "isotope": "33S", "quadrupole_coupling_size_MHz": 1.72, "highest_NQR_line_MHz": 0.871}}}, "structure": {"cell": {"a": 7.294, "b": 12.611, "c": 7.623, "beta": 108.77}, "sites": [["K", "2a", 0, 0, 0], ["K", "2d", 0, 0.5, 0.5], ["K", "4g", 0, 0.3452, 0], ["Ce", "4h", 0, 0.1677, 0.5], ["S", "4i", 0.1991, 0, 0.7067], ["S", "8j", 0.2426, 0.1862, 0.29]], "relaxed_in": "r²SCAN+rVV10", "starting_structure": "a calculated one from the Alexandria database"}, "ground_state": {"method": "r²SCAN+rVV10", "program": "dft", "energy_above_hull_meV_per_atom": 0, "magnetic_order": "none"}, "notes_on_the_results": {"notes": ["The remaining notes are on the crystal's structure and ground state.", "Its Ce comes out tetravalent, with no moment, which is doubtful in a compound without N, O, F or Cl: in our tests Ce was trivalent in all 30 such compounds that had a gap and a measured structure, though most of their formulas ask for that. So the real crystal, if it exists, may have moments on Ce, and then a narrower gap or none, whatever the method's usual error."]}, "run_times": {"this_property": ["r²SCAN+rVV10 single point with electric field gradients (12 atoms, 5×5×5 k-mesh): 13 s on 16 vCPUs (AMD EPYC)."]}}